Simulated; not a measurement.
{"formula": "C14H10O2N2Cl2", "space_group": "P-1", "property": "electric field gradients and quadrupole couplings", "method": {"name": "r²SCAN+rVV10", "program": "dft", "known_error": "In our tests on 74 crystals, 83 quadrupole couplings of various elements lay typically 10% from the measured ones, and within 25% four times in five, though small ones can be far off."}, "notes": ["The gradients are for atoms at rest. Vzz is the tensor's principal value of largest size. A coupling is the size of eQVzz/h, for the isotope's tabulated quadrupole moment Q (Stone, IAEA, INDC(NDS)-0833, 2021). A site's number counts its element's sites in the structure's order.", "Our tests had no ²H, and no ¹⁴N in a molecule. Where water or a CH₃, NH₃ or NH₄ group turns, a measured coupling is an average, and can be far smaller.", "The remaining notes are on the crystal's structure and ground state.", "In a crystal of molecules, the gap in r²SCAN+rVV10 was typically 35 to 45% narrower than by G₀W₀ in our tests."], "caution": "Some of these results are doubtful; see the notes after them.", "structure": {"cell": {"a": 4.79, "b": 5.787, "c": 11.512, "alpha": 91.98, "beta": 84.92, "gamma": 90.97}, "sites": [["C", "2i", 0.064, 0.2986, 0.3336], ["C", "2i", 0.0783, 0.3479, 0.8093], ["C", "2i", 0.1329, 0.4955, 0.1533], ["C", "2i", 0.1452, 0.5474, 0.6268], ["C", "2i", 0.1679, 0.1749, 0.8902], ["C", "2i", 0.2065, 0.3211, 0.224], ["C", "2i", 0.2129, 0.3708, 0.6972], ["H", "2i", 0.1157, 0.1616, 0.3897], ["H", "2i", 0.2471, 0.9102, 0.0483], ["H", "2i", 0.2395, 0.5115, 0.0669], ["H", "2i", 0.2541, 0.5623, 0.5409], ["H", "2i", 0.3721, 0.2026, 0.1937], ["O", "2i", 0.4163, 0.1275, 0.8972], ["N", "2i", 0.0371, 0.9219, 0.0392], ["Cl", "2i", 0.4583, 0.1726, 0.6376]], "relaxed_in": "r²SCAN+rVV10", "starting_structure": "a measured one from the Crystallography Open Database"}, "values": {"sites": {"C1": {"Vzz_1e21_V_per_m2": 3.21, "asymmetry": 0.13}, "C2": {"Vzz_1e21_V_per_m2": 1.5, "asymmetry": 0.77}, "C3": {"Vzz_1e21_V_per_m2": 2.96, "asymmetry": 0.28}, "C4": {"Vzz_1e21_V_per_m2": 2.59, "asymmetry": 0.28}, "C5": {"Vzz_1e21_V_per_m2": 2.73, "asymmetry": 0.72}, "C6": {"Vzz_1e21_V_per_m2": 3.04, "asymmetry": 0.07}, "C7": {"Vzz_1e21_V_per_m2": -3.42, "asymmetry": 0.67}, "H1": {"Vzz_1e21_V_per_m2": 2.89, "asymmetry": 0.06, "isotope": "2H", "quadrupole_coupling_size_MHz": 0.2, "highest_NQR_line_MHz": 0.153}, "H2": {"Vzz_1e21_V_per_m2": 2.9, "asymmetry": 0.2, "isotope": "2H", "quadrupole_coupling_size_MHz": 0.2, "highest_NQR_line_MHz": 0.16}, "H3": {"Vzz_1e21_V_per_m2": 2.87, "asymmetry": 0.07, "isotope": "2H", "quadrupole_coupling_size_MHz": 0.199, "highest_NQR_line_MHz": 0.152}, "H4": {"Vzz_1e21_V_per_m2": 2.86, "asymmetry": 0.07, "isotope": "2H", "quadrupole_coupling_size_MHz": 0.197, "highest_NQR_line_MHz": 0.152}, "H5": {"Vzz_1e21_V_per_m2": 2.79, "asymmetry": 0.06, "isotope": "2H", "quadrupole_coupling_size_MHz": 0.193, "highest_NQR_line_MHz": 0.147}, "O": {"Vzz_1e21_V_per_m2": -14.8, "asymmetry": 0.42, "isotope": "17O", "quadrupole_coupling_size_MHz": 9.13, "highest_NQR_line_MHz": 2.65}, "N": {"Vzz_1e21_V_per_m2": -9.19, "asymmetry": 0.94, "isotope": "14N", "quadrupole_coupling_size_MHz": 4.54, "highest_NQR_line_MHz": 4.47}, "Cl": {"Vzz_1e21_V_per_m2": 35.7, "asymmetry": 0.15, "Vzz_axis": "towards a neighbouring C", "isotope": "35Cl", "quadrupole_coupling_size_MHz": 70.6, "highest_NQR_line_MHz": 35.4}}}, "ground_state": {"method": "r²SCAN+rVV10", "program": "dft", "energy_above_hull_meV_per_atom": 313, "magnetic_order": "none"}, "notes_on_the_results": {"notes": ["By Löwdin's projections, Cl's p orbital along the axis of Vzz holds 1.27 electrons, and the two across it 1.94 each on average. These counts move charge from anions to cations, so they compare only between sites with like neighbours, and to about 0.03 electron. In our tests such counts followed large changes of a gradient, but not always those of about 10%.", "Where the asymmetry is near 1, Vzz's sign and axis say little.", "The remaining notes are on the crystal's structure and ground state.", "Its volume ends 7% smaller than in the measured structure from which it began. The calculation leaves out thermal and zero-point expansion."]}, "run_times": {"this_property": ["r²SCAN+rVV10 single point with electric field gradients (30 atoms, 128 k-points): 13 s on 16 vCPUs (AMD EPYC).", "r²SCAN+rVV10 single point (30 atoms, 128 k-points): 27 s on 16 vCPUs (Intel Xeon).", "Together these used 11 vCPU-minutes."]}}